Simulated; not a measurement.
{"formula": "La2Cu4AuSi3", "space_group": "P-4m2", "property": "electric field gradients and quadrupole couplings", "method": {"name": "r²SCAN", "program": "dft", "known_error": "These runs use's own PAW data, which differ from the ground state's."}, "notes": ["The gradients are for atoms at rest. Vzz is the tensor's principal value of largest size. A coupling is the size of eQVzz/h, for the isotope's tabulated quadrupole moment Q (Stone, IAEA, INDC(NDS)-0833, 2021). A site's number counts its element's sites in the structure's order.", "Spin–orbit coupling is left out, which can move the gradients at and beside Au. In our tests it moved some heavy elements' by next to nothing, and Bi's in Bi₂Se₃ by over half."], "values": {"sites": {"La": {"Vzz_1e21_V_per_m2": -3.71, "asymmetry": 0.78, "isotope": "139La", "quadrupole_coupling_size_MHz": 18.5, "highest_NQR_line_MHz": 3.7}, "Cu1": {"Vzz_1e21_V_per_m2": -1.65, "asymmetry": 0.0, "isotope": "63Cu", "quadrupole_coupling_size_MHz": 8.8, "highest_NQR_line_MHz": 4.4}, "Cu2": {"Vzz_1e21_V_per_m2": -0.93, "asymmetry": 0.0, "isotope": "63Cu", "quadrupole_coupling_size_MHz": 4.93, "highest_NQR_line_MHz": 2.47}, "Cu3": {"Vzz_1e21_V_per_m2": 2.42, "asymmetry": 0.79, "isotope": "63Cu", "quadrupole_coupling_size_MHz": 12.9, "highest_NQR_line_MHz": 7.07}, "Au": {"Vzz_1e21_V_per_m2": 26.1, "asymmetry": 0.0, "Vzz_axis": "along c", "isotope": "197Au", "quadrupole_coupling_size_MHz": 346, "highest_NQR_line_MHz": 173}, "Si1": {"Vzz_1e21_V_per_m2": -4.18, "asymmetry": 0.0}, "Si2": {"Vzz_1e21_V_per_m2": 0.64, "asymmetry": 0.11}}}, "structure": {"cell": {"a": 4.223, "c": 9.904}, "sites": [["La", "2g", 0, 0.5, 0.2418], ["Cu", "1a", 0, 0, 0], ["Cu", "1b", 0.5, 0.5, 0], ["Cu", "2g", 0, 0.5, 0.6378], ["Au", "1c", 0.5, 0.5, 0.5], ["Si", "1d", 0, 0, 0.5], ["Si", "2g", 0, 0.5, 0.8757]], "relaxed_in": "r²SCAN", "starting_structure": "a calculated one from the Alexandria database"}, "ground_state": {"method": "r²SCAN", "program": "dft", "energy_above_hull_meV_per_atom": 70, "magnetic_order": "none"}, "notes_on_the_results": {"notes": ["By Löwdin's projections in the DFT code, Au's d orbitals hold 9.66 electrons, and dxy + dx²−y² − (dxz + dyz)/2 − dz² is 0.00, with z along the axis of Vzz. These counts move charge from anions to cations, so they compare only between sites with like neighbours, and to about 0.03 electron. A positive imbalance makes Vzz more positive, but uneven p orbitals, which aren't counted, often outweigh it.", "The gradient at Au is less sure than the known error says. Those of linear gold(I) were 11 to 38% too small, and those of square-planar gold(III) up to 1.9 mm/s off, most of all where the measured one is near zero.", "At La, Cu1, Cu2, Cu3, Si1 and Si2, a coarser mesh of k-points may change the gradient by up to a quarter, or by 0.04 × 10²¹ V/m² where it is small."]}, "run_times": {"this_property": ["r²SCAN single point with electric field gradients (10 atoms, 2,250 k-points): 2.3 min on 4 vCPUs (Intel Xeon).", "r²SCAN single point with electric field gradients on a coarser k-mesh as a check (10 atoms, 1,024 k-points): 46 s on 4 vCPUs (Intel Xeon).", "r²SCAN single point (10 atoms, 486 k-points): 87 s on 4 vCPUs (Intel Xeon).", "Together these used 18 vCPU-minutes."]}}